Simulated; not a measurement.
{"formula": "Y4PtAsS2", "space_group": "P2/m", "property": "relaxed structure and formation energy", "method": {"name": "r²SCAN", "program": "dft", "known_error": "On compounds other than oxides and halides in our tests, it missed measured formation enthalpies by 0.06 eV per atom and volumes by 1.6% on average. Its competing phases and elements may have used any of our builds. Put on one zero, their energies agreed within 0.13 meV per atom in nine of ten, but about one magnetic run in fifty ended in another state."}, "notes": ["A learned potential took the relaxation's first steps, and DFT finished it. No distortion of lower symmetry was looked for, except any that an order of spins or orbitals brings, so the crystal may be unstable against one.", "The values with spin–orbit coupling rest on a further run, with no atom moved. All the others leave it out.", "The hull is built from a list of measured and predicted phases of these elements, in the same method. Most of those were relaxed by a learned potential and then loosely by DFT, which in a few left the potential's cell as it was.", "In our tests the cohesive energies of 22 transition metals missed by 0.4 eV per atom on average, and a compound carries its elements' errors in proportion.", "The states at the Fermi level are averaged over about 0.1 eV.", "A label such as Y1 counts that element's sites, in the structure's order.", "Our list of phases has no other structure of this formula, so none was compared."], "structure": {"cell": {"a": 6.935, "b": 3.984, "c": 7.059, "beta": 109.17}, "sites": [["Y", "2m", 0.2473, 0, 0.7484], ["Y", "2n", 0.2433, 0.5, 0.2479], ["Pt", "1a", 0, 0, 0], ["As", "1e", 0.5, 0.5, 0], ["S", "1f", 0, 0.5, 0.5], ["S", "1g", 0.5, 0, 0.5]], "relaxed_in": "r²SCAN", "before_relaxation": {"source": "a calculated one from the Alexandria database", "space_group": "P2/m", "cell": {"a": 6.954, "b": 3.991, "c": 7.07, "beta": 108.97}, "sites": [["Y", "2m", 0.2476, 0, 0.7466], ["Y", "2n", 0.2465, 0.5, 0.251], ["Pt", "1a", 0, 0, 0], ["As", "1e", 0.5, 0.5, 0], ["S", "1f", 0, 0.5, 0.5], ["S", "1g", 0.5, 0, 0.5]]}}, "values": {"formation_energy_eV_per_atom": -1.872, "energy_above_hull_meV_per_atom": 71, "cohesive_energy_eV_per_atom": 5.74, "band_gap_eV": 0.0, "states_at_fermi_level_per_eV_per_atom": 0.49, "unenhanced_sommerfeld_coefficient_mJ_per_K2_per_mol_of_atoms": 1.15, "density_g_per_cm3": 6.22, "volume_Å3_per_atom": 23.02, "magnetic_order": "none", "formation_energy_with_spin_orbit_eV_per_atom": -1.868, "band_gap_with_spin_orbit_eV": 0.0, "states_at_fermi_level_with_spin_orbit_per_eV_per_atom": 0.5, "dimensions_of_bonding": 3, "is_polar": false, "nearest_neighbours_Å": {"Y–Pt": 2.82, "Y–S": 2.83, "Y–As": 2.85}, "neighbours": {"Y1": "3 S (2 at 2.83 and 1 at 2.86 Å), 1 Pt at 2.84 Å and 2 As at 2.85 Å", "Y2": "2 Pt at 2.82 Å, 3 S (1 at 2.83 and 2 at 2.87 Å) and 1 As at 2.88 Å", "Pt": "6 Y (4 at 2.82 and 2 at 2.84 Å) [octahedron]", "As": "6 Y (4 at 2.85 and 2 at 2.88 Å)", "S1": "6 Y at 2.83 Å", "S2": "6 Y (2 at 2.86 and 4 at 2.87 Å)"}, "shortest_distances_of_other_pairs_Å": {"Y–Y": 3.95, "Pt–Pt": 3.98}, "lowest_mixture_of_other_formulas": [{"formula": "Y3AsS2", "space_group": "Immm", "share_of_atoms": 0.75, "formation_energy_eV_per_atom": -2.14, "structure_is_from": "Alexandria"}, {"formula": "YPt", "space_group": "Pnma", "share_of_atoms": 0.25, "formation_energy_eV_per_atom": -1.351, "structure_is_from": "the Materials Project"}], "energy_above_that_mixture_meV_per_atom": 71}, "notes_on_the_results": {"notes": ["Through its 2 As and 3 S, Y1 shares edges with 8 Y, and corners with 9 Y (Y–S/As–Y 89 to 180°). Through its 1 As and 3 S, Y2 shares edges with 5 Y, and corners with 10 Y (Y–S/As–Y 88 to 180°). That count leaves out Pt.", "The formation energy is relative to hcp Y (ferromagnetic in r²SCAN, unlike the real metal; the moments lower that metal by about 40 meV per Y atom), fcc Pt, black As (not its usual form) and orthorhombic S₈.", "No lower state came from starting with parallel or opposed spins."]}, "run_times": {"relaxation_and_ground_state": ["The learned potential PET-MAD, first guess at the structure, which DFT may not use (8 atoms): 13 s on 4 vCPUs (AMD EPYC).", "r²SCAN single point, 9 runs (8 atoms): from 17 s (168 k-points, light settings) to 33 s (168 k-points, spin-polarised, light settings) on 4 vCPUs (Intel Xeon), summing to 3.9 min.", "r²SCAN single point, 3 runs: from 9 s (8 atoms, 480 k-points) to 32 s (16 atoms, 100 k-points, spin-polarised, light settings) on 16 vCPUs, summing to 54 s.", "r²SCAN relaxation (8 atoms, 224 k-points, 5 steps): 7 s on 16 vCPUs (AMD EPYC).", "r²SCAN single point with band energies (8 atoms, 240 k-points, bands at 324 k-points): 12 s on 16 vCPUs (Intel Xeon).", "r²SCAN single point with density of states (8 atoms, 96 k-points, 768-point k-mesh for the density of states): 6 s on 16 vCPUs (AMD EPYC).", "r²SCAN+SOC single point with density of states (8 atoms, 96 k-points, 768-point k-mesh for the density of states): 22 s on 16 vCPUs (AMD EPYC).", "Together these used 43 vCPU-minutes."]}}